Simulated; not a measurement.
{"formula": "AgZnAl6", "space_group": "Amm2", "property": "Bader charges", "method": {"name": "r²SCAN, with Bader's analysis of the density", "program": "our DFT code", "known_error": "In our tests on over 100 crystals, our DFT code's and VASP's mean charges of an element differed by 0.01 e in the median, and by about 0.3 e at most, in perchlorates, where our DFT code's match a calculation with all the electrons."}, "notes": ["Sites are numbered by element in the order of the structure's list, and are given only where an element's atoms differ by 0.05 e or more.", "A Bader charge is not an oxidation state: in a salt it's usually smaller, and in an alloy it also counts how the atoms share the space.", "Our own script averages the atoms' charges, and gives any maximum of the density on a bond between two like atoms of a non-metal or metalloid to those atoms.", "Electrons between the atoms, as in an electride, count as an atom's unless the density has a maximum there."], "values": {"mean_charges_e": {"Ag": -1.01, "Zn": -0.43, "Al": 0.24}, "charges_of_unlike_sites_e": {"Al1": 0.07, "Al2": 0.18, "Al3": 0.3, "Al4": 0.3}, "mean_basin_volumes_Å3": {"Ag": 21.3, "Zn": 16.7, "Al": 15.1}}, "structure": {"cell": {"a": 4.051, "b": 7.935, "c": 7.985}, "sites": [["Ag", "2a", 0, 0, 0], ["Zn", "2b", 0.5, 0, 0.2576], ["Al", "2a", 0, 0, 0.5006], ["Al", "2b", 0.5, 0, 0.7473], ["Al", "4d", 0, 0.2477, 0.2504], ["Al", "4e", 0.5, 0.248, 0.5003]], "relaxed_in": "r²SCAN", "starting_structure": "a calculated one from the Alexandria database"}, "ground_state": {"method": "r²SCAN", "program": "our DFT code", "energy_above_hull_meV_per_atom": 58, "magnetic_order": "none"}, "run_times": {"this_property": ["Our DFT code, r²SCAN single point with Bader charges (8 atoms, 700 k-points): 23 s on 4 vCPUs (AMD EPYC)."]}}